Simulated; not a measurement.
{"formula": "ZrCo4Sn", "space_group": "F-43m", "property": "relaxed structure and formation energy", "method": {"name": "r²SCAN", "program": "dft", "known_error": "On magnetic metals in our tests, it missed measured formation enthalpies by 0.08 eV per atom and volumes by 2% on average. Its competing phases and elements may have used any of our builds. Put on one zero, their energies agreed within 0.13 meV per atom in nine of ten, but about one magnetic run in fifty ended in another state."}, "notes": ["A learned potential took the relaxation's first steps, and DFT finished it. No distortion of lower symmetry was looked for, except any that an order of spins or orbitals brings, so the crystal may be unstable against one.", "The values with spin–orbit coupling rest on a further run, with no atom moved and the spins started along c. All the others leave it out.", "The hull is built from a list of measured and predicted phases of these elements, in the same method. Most of those were relaxed by a learned potential and then loosely by DFT, which in a few left the potential's cell as it was.", "In our tests the cohesive energies of 22 transition metals missed by 0.4 eV per atom on average, and a compound carries its elements' errors in proportion.", "The states at the Fermi level are averaged over about 0.1 eV.", "The formation energy is relative to ω-Zr (lower in r²SCAN than its usual form), ferromagnetic fcc Co (lower in r²SCAN than its usual form) and grey Sn.", "Our list of phases has no other structure of this formula, so none was compared.", "r²SCAN puts the magnetic metals Cr, Fe and Co too low in energy beside many of their compounds, so one that has been made can seem unstable, most of all where that element is among its competing phases. In our tests, the formation energies of CoSb, Co₂P, Zr₂Co, HfCo₂, FeGe, FeSi and Cr₃Si lay about 0.1 to 0.2 eV per atom above measured ones, but those of Pt's alloys with Cr or Fe (CrPt₃, FePt, FePt₃ and Fe₃Pt) lay about as far below. r²SCAN puts grey tin, the reference for Sn, about 0.1 eV per atom too far below white tin, the metal (against the real difference in Mehl et al., arXiv:2010.07168). So a metal's formation energy can be about 0.1 eV too high for each Sn atom, as our fit to measured intermetallics also finds, with a wide scatter. That changes its energy above the hull only where elemental Sn is a competing phase.", "r²SCAN can give a metal moments that are too large, or that the real one lacks, and can choose the wrong order."], "values": {"formation_energy_eV_per_atom": -0.161, "energy_above_hull_meV_per_atom": 103, "cohesive_energy_eV_per_atom": 4.8, "band_gap_eV": 0.0, "states_at_fermi_level_per_eV_per_atom": 1.08, "unenhanced_sommerfeld_coefficient_mJ_per_K2_per_mol_of_atoms": 2.55, "density_g_per_cm3": 8.86, "volume_Å3_per_atom": 13.92, "magnetic_order": "ferromagnetic", "kind_of_order_is_decided_in_this_method": true, "net_moment_μB_per_formula_unit": 6.03, "formation_energy_with_spin_orbit_eV_per_atom": -0.161, "band_gap_with_spin_orbit_eV": 0.0, "states_at_fermi_level_with_spin_orbit_per_eV_per_atom": 1.09, "dimensions_of_bonding": 3, "is_polar": false, "nearest_neighbours_Å": {"Co–Co": 2.42, "Zr–Co": 2.87, "Co–Sn": 2.88}, "neighbours": {"Zr": "12 Co at 2.87 Å and 4 Sn at 3.00 Å", "Co": "6 Co (3 at 2.42 and 3 at 2.48 Å), 3 Zr at 2.87 Å and 3 Sn at 2.88 Å [icosahedron]", "Sn": "12 Co at 2.88 Å and 4 Zr at 3.00 Å"}, "lowest_mixture_of_other_formulas": [{"formula": "Co2ZrSn", "space_group": "Fm-3m", "share_of_atoms": 0.667, "formation_energy_eV_per_atom": -0.396, "structure_is_from": "the Materials Project"}, {"formula": "Co", "share_of_atoms": 0.333}], "energy_above_that_mixture_meV_per_atom": 103}, "structure": {"cell": {"a": 6.939}, "sites": [["Zr", "4a", 0, 0, 0], ["Co", "16e", 0.6265, 0.6265, 0.6265], ["Sn", "4c", 0.25, 0.25, 0.25]], "relaxed_in": "r²SCAN", "before_relaxation": {"source": "a calculated one from the Alexandria database", "space_group": "F-43m", "cell": {"a": 6.914}, "sites": [["Zr", "4a", 0, 0, 0], ["Co", "16e", 0.6248, 0.6248, 0.6248], ["Sn", "4c", 0.25, 0.25, 0.25]]}}, "run_times": {"relaxation_and_ground_state": ["The learned potential PET-OMat, first guess at the structure, which DFT may not use (6 atoms): 8 s on 4 vCPUs (AMD EPYC).", "r²SCAN single point, 2 runs (6 atoms, spin-polarised): 13 s (5×5×5 k-mesh) and 24 s (8×8×8 k-mesh, light settings) on 4 vCPUs (AMD EPYC).", "r²SCAN relaxation (6 atoms, 8×8×8 k-mesh, spin-polarised, 6 steps): 21 s on 4 vCPUs (AMD EPYC).", "r²SCAN relaxation, 5 runs (spin-polarised): from 9 s (6 atoms, 432 k-points, 2 steps) to 36 s (12 atoms, 256 k-points, 7 steps) on 16 vCPUs (AMD EPYC), summing to 97 s.", "r²SCAN single point, 9 runs: from 5 s (6 atoms, 8×8×8 k-mesh, light settings) to 32 s (12 atoms, 256 k-points, spin-polarised, light settings) on 4 vCPUs, summing to 3.0 min.", "r²SCAN single point, 4 runs (12 atoms, spin-polarised): from 14 s (512 k-points) to 19 s (500 k-points) on 16 vCPUs (AMD EPYC), summing to 63 s.", "r²SCAN single point with band energies (6 atoms, 1,024 k-points, bands at 108 k-points, spin-polarised): 30 s on 4 vCPUs (AMD EPYC).", "r²SCAN single point with density of states (6 atoms, 6×6×6 k-mesh, 12×12×12 k-mesh for the density of states, spin-polarised): 18 s on 4 vCPUs (AMD EPYC).", "r²SCAN+SOC single point with density of states (6 atoms, 6×6×6 k-mesh, 12×12×12 k-mesh for the density of states): 21 s on 16 vCPUs (AMD EPYC).", "Together these used 68 vCPU-minutes."]}}